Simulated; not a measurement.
{"formula": "VP2O7", "space_group": "C2/c", "property": "effective masses", "method": {"name": "r²SCAN+U without spin–orbit coupling or phonons, as the bare bands' conductivity masses, averaged over each edge's carriers at 300 K", "program": "The DFT code and BoltzTraP2 26.3.1"}, "notes": ["A carrier's mass is the harmonic mean over directions.", "The distance to the next band is the least at one k-point, among the states within 0.1 eV of the edge.", "The moments are held in their order, which a real crystal may have lost at 300 K. Another order, even of nearly the same energy, can halve or double a heavy mass.", "Values are capped at 50 mₑ. A heavier mass is only rough, and the interpolation's noise can make it far too light.", "These masses can depend strongly on the U, and with the same U two codes differed by a quarter in one of our tests. Real carriers in such a crystal may hop as small polarons, which are left out.", "Coordinates of k are in the reciprocal axes of the conventional cell.", "The remaining notes are on the crystal's structure and ground state.", "A real form can lie above another if it is made at high pressure or temperature. DFT can also misrank two forms, as r²SCAN puts rutile above anatase, and hcp Co above bcc.", "r²SCAN+U can choose the wrong magnetic order, or give one to a crystal that really has none.", "A U can give moments to a compound with one d electron that really has none, as it does the metal SrVO₃, and VO₂, whose ions really pair."], "caution": "Some of these results are doubtful; see the notes after them.", "structure": {"cell": {"a": 15.099, "b": 4.168, "c": 9.561, "beta": 126.42}, "sites": [["V", "4e", 0, 0.2549, 0.25], ["P", "8f", 0.1707, 0.0047, 0.1514], ["O", "4e", 0, 0.6366, 0.25], ["O", "8f", 0.0884, 0.1685, 0.1635], ["O", "8f", 0.1339, 0.1552, 0.4857], ["O", "8f", 0.2362, 0.2463, 0.8073]], "relaxed_in": "r²SCAN+U (U = 1 eV on V)", "starting_structure": "a measured one from the Crystallography Open Database"}, "values": {"electron_mass_mₑ": 7.7, "electron_masses_by_direction_mₑ": {"along b": 2.6, "at 10° from a": "over 50", "at 10° from the normal to the ab plane": "over 50"}, "electron_density_of_states_mass_mₑ": 13, "effective_density_of_conduction_states_at_300_K_per_cm3": 1.2e+21, "conduction_bottom_at": "zone-boundary point k = (1, 0, −0.5)", "distance_to_the_next_conduction_band_of_its_spin_eV": 0.07, "hole_mass_mₑ": 39, "hole_masses_by_direction_mₑ": {"at 4° from c": 18, "at 4° from the normal to the bc plane": "over 50", "along b": "over 50"}, "hole_density_of_states_mass_mₑ": 18, "effective_density_of_valence_states_at_300_K_per_cm3": 1.9e+21, "valence_top_at": "zone-boundary point k = (1, 0, −0.5)", "distance_to_the_next_valence_band_of_its_spin_eV": 1.83}, "ground_state": {"method": "r²SCAN+U", "program": "dft", "energy_above_hull_meV_per_atom": 20, "magnetic_order": "antiferromagnetic", "kind_of_order_is_decided_in_this_method": false}, "notes_on_the_results": {"notes": ["Electrons, whose edge lies at the zone-boundary point k = (1, 0, −0.5): 2.57 mₑ along b, 1400 at 10° from a and 2500 at 10° from the normal to the ab plane, with a harmonic mean of 7.69. Their density-of-states mass, with all bands and valleys, is 12.9 mₑ. At the edge's own wavevector, the next band of its spin lies 0.11 eV higher. Among the states within 0.1 eV of the edge, that vertical distance falls to about 0.07 eV.", "Holes, whose edge lies at the zone-boundary point k = (1, 0, −0.5): 17.9 mₑ at 4° from c, 57 at 4° from the normal to the bc plane and 330 along b, with a harmonic mean of 39.3. Their density-of-states mass, with all bands and valleys, is 17.8 mₑ. At the edge's own wavevector, the next band of its spin lies 2.09 eV lower. Among the states within 0.1 eV of the edge, that vertical distance falls to about 1.83 eV.", "The remaining notes are on the crystal's structure and ground state.", "The crystal lies 20 meV per atom above another structure of this formula, one from Alexandria in space group P-1.", "The magnetic order is undecided, since the lowest states are too close to rank with confidence.", "The gap depends on the order: in r²SCAN+U and on the same k-points, another state, with a net moment of 1.0 μB per formula unit, has a gap that is 0.15 eV narrower."], "on_the_method": {"known_error": "We have no test on magnets or on bands as narrow as its electrons' and holes', whose masses depend strongly on the functional and the U, and whose real carriers often hop as small polarons."}}, "run_times": {"this_property": ["r²SCAN+U single point with band energies, 4 runs (20 atoms, 160 k-points, spin-polarised): from 34 s (bands at 69 k-points) to 76 s (bands at 320 k-points) on 16 vCPUs (AMD EPYC), summing to 3.7 min.", "BoltzTraP2, band interpolation and Boltzmann transport (20 atoms, 6 bands, 222 irreducible k-points): 4 s on 4 vCPUs (Intel Xeon).", "Together these used 60 vCPU-minutes."]}}